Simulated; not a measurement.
{"formula": "NaTaS2", "space_group": "P6_3/mmc", "property": "electric field gradients and quadrupole couplings", "method": {"name": "r²SCAN", "program": "dft", "known_error": "In our tests on 74 crystals, 83 quadrupole couplings of various elements lay typically 10% from the measured ones, and within 25% four times in five, though small ones can be far off."}, "notes": ["The gradients are for atoms at rest. Vzz is the tensor's principal value of largest size. A coupling is the size of eQVzz/h, for the isotope's tabulated quadrupole moment Q (Stone, IAEA, INDC(NDS)-0833, 2021).", "Spin–orbit coupling is left out, which can move the gradients at and beside Ta. In our tests it moved some heavy elements' by next to nothing, and Bi's in Bi₂Se₃ by over half."], "values": {"sites": {"Na": {"Vzz_1e21_V_per_m2": -0.98, "asymmetry": 0.0, "Vzz_axis": "along c", "isotope": "23Na", "quadrupole_coupling_size_MHz": 2.48, "highest_NQR_line_MHz": 1.24}, "Ta": {"Vzz_1e21_V_per_m2": -7.7, "asymmetry": 0.0, "isotope": "181Ta", "quadrupole_coupling_size_MHz": 590, "highest_NQR_line_MHz": 126}, "S": {"Vzz_1e21_V_per_m2": -1.07, "asymmetry": 0.0, "isotope": "33S", "quadrupole_coupling_size_MHz": 1.8, "highest_NQR_line_MHz": 0.899}}}, "structure": {"cell": {"a": 3.391, "c": 14.186}, "sites": [["Na", "2a", 0, 0, 0], ["Ta", "2b", 0, 0, 0.25], ["S", "4f", "1/3", "2/3", 0.1405]], "relaxed_in": "r²SCAN", "starting_structure": "a calculated one from the Alexandria database"}, "ground_state": {"method": "r²SCAN", "program": "dft", "energy_above_hull_meV_per_atom": 0, "magnetic_order": "none"}, "notes_on_the_results": {"notes": ["The remaining notes are on the crystal's structure and ground state.", "At its size, the gap in r²SCAN is typically 20 to 40% too narrow, by our tests, and can be under half the real one."]}, "run_times": {"this_property": ["r²SCAN single point with electric field gradients (8 atoms, 363 k-points): 10 s on 4 vCPUs (Intel Xeon)."]}}